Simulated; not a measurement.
{"formula": "C10H24Br2GeP2", "space_group": "C2/c", "property": "band gap", "method": {"name": "HSE06, without phonons or spin–orbit coupling, but for the values that name the coupling", "program": "dft", "known_error": "In our tests on crystals of molecules or rare-gas atoms, HSE06's gap was 2 to 4.6 eV narrower than our G₀W₀'s and 3.8 narrower than one measured band gap, though 0.3 above one edge of absorption."}, "notes": ["HSE06's band edges were sought on its k-mesh, at points where the ground state's bands lie at or near their edges, and where its own levels pointed to a narrower gap. So a place that symmetry doesn't fix is usually taken from those bands, and is only rough.", "Coordinates of k are in the reciprocal axes of the conventional cell."], "structure": {"cell": {"a": 11.805, "b": 10.43, "c": 13.703, "beta": 114.27}, "sites": [["Ge", "4e", 0, 0.0209, 0.25], ["C", "8f", 0.0044, 0.1817, 0.018], ["C", "8f", 0.0091, 0.3454, 0.3088], ["C", "8f", 0.0429, 0.2883, 0.9621], ["C", "8f", 0.2246, 0.2275, 0.2119], ["C", "8f", 0.21, 0.3876, 0.8105], ["P", "8f", 0.0581, 0.1996, 0.1624], ["H", "8f", -0.0095, 0.2643, 0.6228], ["H", "8f", -0.0027, 0.3805, 0.5313], ["H", "8f", 0.0343, 0.4293, 0.173], ["H", "8f", 0.0424, 0.0902, 0.0061], ["H", "8f", 0.0964, 0.1713, 0.5138], ["H", "8f", 0.1076, 0.347, 0.3636], ["H", "8f", 0.1434, 0.2993, 0.9935], ["H", "8f", 0.1098, 0.3716, 0.7765], ["H", "8f", 0.2382, 0.3148, 0.1734], ["H", "8f", 0.2274, 0.474, 0.7737], ["H", "8f", 0.2592, 0.2451, 0.298], ["H", "8f", 0.2598, 0.095, 0.104], ["Br", "8f", 0.2265, 0.0471, 0.4204]], "relaxed_in": "r²SCAN+rVV10", "starting_structure": "a measured one from the Crystallography Open Database"}, "values": {"band_gap_eV": 4.57, "gap_type": "indirect, but nearly direct", "valence_top_at": "near k = (0, 0.67, 0)", "conduction_bottom_at": "near k = (0.58, 0.02, −0.43)", "least_direct_gap_eV": 4.59, "least_direct_gap_at": "near k = (0.59, 0, −0.48)", "band_gap_with_spin_orbit_eV": 4.54}, "ground_state": {"method": "r²SCAN+rVV10", "program": "dft", "energy_above_hull_meV_per_atom": 43, "band_gap_eV": 3.93, "magnetic_order": "none"}, "notes_on_the_results": {"notes": ["The gap with spin–orbit coupling is HSE06's, less the 0.03 eV that the coupling takes from the gap in r²SCAN on this structure."]}, "run_times": {"this_property": ["HSE06 single point with band energies (78 atoms, 9 k-points, bands at 8 k-points): 77 s on 16 vCPUs (Intel Xeon).", "r²SCAN single point, 2 runs (78 atoms): 7 s (18 k-points) and 14 s (60 k-points) on 16 vCPUs (AMD EPYC).", "r²SCAN single point with band energies, 3 runs (78 atoms, 18 k-points): from 14 s (bands at 30 k-points) to 20 s (bands at 53 k-points) on 16 vCPUs (AMD EPYC), summing to 51 s.", "r²SCAN+SOC single point with band energies (78 atoms, 18 k-points, with a search for the band edges over many further k-points): 46 s on 16 vCPUs (AMD EPYC).", "Together these used 52 vCPU-minutes.", "Of these, the runs added for a study of the band edges with spin–orbit coupling (methods run: r²SCAN, r²SCAN+SOC) used 31 vCPU-minutes.", "A calculation may also rest on runs that weren't added for it."]}}